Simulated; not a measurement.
{"formula": "CaYPdGa", "space_group": "F-43m", "property": "band gap", "method": {"name": "HSE06, without phonons or spin–orbit coupling", "program": "dft", "known_error": "In our tests HSE06 closed several narrow gaps, of up to 0.3 eV, and an optical one of 0.75 eV. A zero can also be false where the real crystal has a lower symmetry."}, "values": {"band_gap_eV": 0.0}, "structure": {"cell": {"a": 7.098}, "sites": [["Ca", "4a", 0, 0, 0], ["Y", "4b", 0.5, 0.5, 0.5], ["Pd", "4c", 0.25, 0.25, 0.25], ["Ga", "4d", 0.75, 0.75, 0.75]], "relaxed_in": "r²SCAN", "starting_structure": "a calculated one from the Alexandria database"}, "ground_state": {"method": "r²SCAN", "program": "dft", "energy_above_hull_meV_per_atom": 111, "band_gap_eV": 0.0, "magnetic_order": "none"}, "run_times": {"this_property": ["HSE06 single point with band energies (4 atoms, 6×6×6 k-mesh, bands at 5 k-points): 23 s on 16 vCPUs (Intel Xeon)."]}}